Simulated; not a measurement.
{"property": "adsorption energy", "adsorbate": "SbBr3", "adsorbate_name": "antimony tribromide", "adsorbate_formula": "Br3Sb", "surface": "bare Cu(111)", "series": ["Adsorption of compounds of Sb on bare Cu(111), changing the ligands", "Adsorption of the compounds MBr3 on bare Cu(111), changing the central atom M", "Adsorption of SbBr3 on the metals, nitrides and oxides that meet in selective deposition, changing the surface"], "definition": "The energy of the slab with one adsorbate, less those of the relaxed clean slab and the free adsorbate, so that a negative one means binding. It has no zero-point, thermal or spin–orbit term.", "method": "Plane-wave PAW DFT, with a dipole correction and Gaussian smearing of 0.2 eV, extrapolated to none. r²SCAN+rVV10 relaxed the slabs at a cutoff of 570 eV with a shifted 2×2 mesh, and their energies are single points with a shifted 4×4 mesh. rev-vdW-DF2 and vdW-DF2 each relaxed the lowest structure and its references again, with no search of its own (so a looser form may be lower in it) and with the slab scaled to its own lattice, at 510 eV (570 for vdW-DF2). The free adsorbate is in a box, at Γ with 0.01 eV of smearing. The DFT code's cutoffs are the middle of a smooth edge, and its single points have its search for lower electronic states. The slab's runs have no spin.", "slab": "The slab was cut from the bulk crystal, with 4 atomic layers. The lowest 2 are held at the bulk's places. Its cell has 64 Cu, and one adsorbate on one side, which is 1.14 per nm².", "search": "The learned potential PET-MAD with D3 and another learned potential proposed poses from 208 starts and 48 further moves. DFT took a few steps in 19 trials, and went on to relax 4. The search was for the whole molecule, and didn't look for its reactions, whose products may lie much lower. Starts were put in contact, so a barrier may lie between the gas and a structure here.", "known_errors": "Against 16 measured energies of NH₃ and small organic molecules on Cu, Ag, Au and Pt, r²SCAN+rVV10 failed our check. It missed them by 0.22 eV on average (31% of their mean), always binding too strongly, and changes between like cases by 0.22 eV (42%). The other methods' errors in the energies were 11% in rev-vdW-DF2, 34% in vdW-DF2 and 55% in RPBE (4 cases). None of those adsorbates had Br or Sb. Against the RPA on its own structures, on Cu, Ru, Mo and TiN, r²SCAN+rVV10 bound molecules more strongly by 0.42 eV on average (44%, in 38 cases), and atoms and radicals by 0.45 eV (12%, in 17). rev-vdW-DF2 did so by 21% and 13%. In 70 random cases, two searches that were at least as thorough as this one differed by over 0.05 eV in five (by up to 1.2 eV, or about 50%), and in a sixth only one of them found a minimum with the molecule whole. So a lower structure is missed in a few per cent or more. In 25 cases, 1.3 to 2 times the area moved the energy by 0.02 eV on average (1%), and 0.19 at most. On ten metallic faces two more held layers moved CO's and O's energies by 0.06 eV on average (2%), and by 0.13 at most.", "adsorption_energy_eV": {"r²SCAN+rVV10": -1.05, "rev-vdW-DF2": -0.84, "vdW-DF2": -0.54}, "agreement": "The 3 functionals agree on the sign. They span 0.51 eV, or 49% of r²SCAN+rVV10's value.", "lower_product_from_another_start": {"about": "So in r²SCAN+rVV10 the whole adsorbate is at best metastable. The barrier to this wasn't calculated and may be high, and other products may lie lower.", "binding": "It is split into Sb (bonded to the surface's Cu) and 3 × Br (bonded to the surface's Cu). Within the adsorbate 3 Br–Sb bonds opened.", "energy_from_the_same_zero_eV": {"r²SCAN+rVV10": -4.43, "rev-vdW-DF2": -3.54, "vdW-DF2": -2.24}}, "log10_of_the_desorption_rate_per_s": {"about": "Only an estimate, which takes the binding energy for the barrier. Its prefactor of 1e16 per second is assumed, and could be off by two or three powers of ten. Each 0.1 eV of error in the energy is about another, and r²SCAN+rVV10 mostly binds too strongly, so the true rate is probably higher, and may lie outside the range. A reaction may come first.", "150 °C": {"r²SCAN+rVV10": 3, "range_over_the_functionals": [3, 10]}, "300 °C": {"r²SCAN+rVV10": 7, "range_over_the_functionals": [7, 11]}}, "in_r²SCAN+rVV10": {"geometry": {"about": "A bond here is a distance within 0.4 Å of the sum of two covalent radii, or 0.3 Å with H.", "binding": "3 of its Br are each bonded to 1 Cu of the surface.", "bonds_to_the_surface": {"adsorbate Br (which had bonds to 1 Sb) to surface Cu": {"ang": [2.54, 2.55, 2.56], "bond_index_ICOBI": [0.13, 0.13, 0.13]}}, "height_of_its_lowest_Br_over_the_outermost_Cu_ang": 2.48, "its_most_changed_bonds_free_and_adsorbed_ang": {"Br–Sb": [[2.503, 2.631], [2.5, 2.627], [2.501, 2.619]]}, "largest_move_in_the_slab_but_for_H_ang": {"Cu": 0.04}, "shortest_distance_to_its_periodic_images_ang": 6.32}, "parts_of_the_energy_eV": {"straining_the_slab": 0.03, "straining_the_adsorbate": 0.38, "between_its_periodic_images_without_the_slab": 0.01, "joining_the_two_in_those_shapes": -1.47}, "rVV10's_term_within_the_whole_eV": -0.64, "bader_charges_e": {"net_on_the_adsorbate's_atoms": -0.36, "at_its_closest_bonds_before_and_after": {"adsorbate Br (which had bonds to 1 Sb)": [-0.45, -0.43], "surface Cu": [-0.03, 0.06]}}, "dipole_of_the_free_adsorbate_debye": 2.03, "work_function_clean_and_covered_eV": [4.93, 3.74], "d_band_centre_of_the_clean_site_from_the_fermi_level_eV": {"Cu": -2.6}, "vibrations": {"about": "Harmonic and unscaled. The slab is fixed but for atoms bonded to the adsorbate (unless 6.5 or more times as heavy as their partner), so some modes are partly the slab's. The zero-point change is with all of it fixed. The adsorbed list has only modes with over 12% of their kinetic energy on the adsorbate, so it may lack the Br–Cu stretching against the surface, in which mostly the slab's lighter atom moves. Modes against the surface are rough, and those under 100 cm⁻¹ aren't listed.", "free_per_cm": [255, 246, 245], "adsorbed_per_cm": [171, 153, 121, 115], "change_of_zero_point_energy_on_adsorption_eV": -0.01}, "structure": {"about": "In Å, from the slab's nearest atom, with z along the outward normal.", "cell_ang": [[10.07, 0.0, 0.0], [-5.035, 8.721, 0.0], [0.0, 0.0, 27.0]], "adsorbate": ["Sb 1.30 -0.73 3.96", "Br 3.17 0.36 2.45", "Br -0.56 0.35 2.45", "Br 1.28 -2.89 2.47"], "nearest_atoms_of_the_slab": ["Cu 0.00 0.00 0.00", "Cu 2.55 0.00 0.00", "Cu 1.28 -2.21 0.00", "Cu 3.80 2.19 -0.03", "Cu 5.07 -0.01 -0.03", "Cu -1.25 2.19 -0.03", "Cu 2.54 -4.39 -0.03", "Cu -2.52 -0.01 -0.03", "Cu 0.01 -4.39 -0.03", "Cu 1.28 2.20 -0.05", "Cu 3.82 -2.21 -0.05", "Cu -1.27 -2.21 -0.05"]}}, "as_the_other_functionals_relaxed_it": {"rev-vdW-DF2": {"lattice_longer_by_percent": 1.3, "bond_from_its_Br_to_Cu_ang": 2.57}, "vdW-DF2": {"lattice_longer_by_percent": 5.4, "binding": "No atom of it is within bonding distance of the surface, and it has no ordinary hydrogen bond.", "distance_from_its_Br_to_Cu_ang": 3.33}}, "orbital_levels_from_the_vacuum_eV": {"about": "An empty level within 1.2 eV of the vacuum is left out.", "r²SCAN+rVV10": {"free_adsorbate": {"highest_filled": -7.31, "lowest_empty": -2.76}}}, "runs_below": "They are those on the slab with its adsorbate, and any that ran out of memory. The references' had like inputs, and are left out with their warnings. The first steps were stopped after six on purpose, which the DFT code can call a failure.", "run_times": ["relaxations with a learned potential, and not DFT (68 atoms): 19 s on one shared H100.", "search for poses with the learned potential PET-MAD-S 1.6.0 and D3 (68 atoms): 1,069 s on 16 vCPUs (AMD EPYC).", "r²SCAN+rVV10 first steps from several poses in the DFT code, 6 runs (68 atoms): 165 to 970 s each on 8 vCPUs (AMD EPYC, Intel Xeon).", "r²SCAN+rVV10 relaxation (68 atoms): 233 s on 8 vCPUs (AMD EPYC).", "r²SCAN+rVV10 forces at displaced structures, for vibrations, in the DFT code (68 atoms): 2,959 s on 8 vCPUs (AMD EPYC).", "r²SCAN+rVV10 single point, 2 runs (68 atoms): 301 to 594 s each on 16 vCPUs (AMD EPYC).", "rev-vdW-DF2 relaxation, 2 runs (68 atoms): 91 to 156 s each on 8 vCPUs (AMD EPYC).", "rev-vdW-DF2 single point, 2 runs (68 atoms): 56 to 62 s each on 16 vCPUs (AMD EPYC).", "vdW-DF2 relaxation, 2 runs (68 atoms): 143 to 357 s each on 8 vCPUs (AMD EPYC).", "vdW-DF2 single point, 2 runs (68 atoms): 77 s each on 16 vCPUs (AMD EPYC)."]}